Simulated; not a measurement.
{"formula": "RaRhF6", "space_group": "R-3m", "property": "refractive index and optical absorption", "method": {"name": "r²SCAN by independent particles, moved to HSE06's gap, without excitons, local fields, phonons or spin–orbit coupling", "program": "dft", "known_error": "We have no test on magnets, and in our tests on 54 other crystals with direct gaps over 1.2 eV, it missed the refractive index measured below the gap by 3% on average."}, "notes": ["Spin–orbit coupling, which is left out, may change the gap and this spectrum.", "The onsets share the error of HSE06's gap. In our one test on a magnet of a 4d or 5d metal HSE06's gap was about 2 eV wider than the measured one, and in 44 magnetic insulators of 3d metals it missed by 0.7 eV on average.", "Coordinates of k are in the reciprocal axes of the conventional cell.", "The remaining notes are on the crystal's structure and ground state.", "Nearly all the compounds of Ra from which the hull is built are copies of like elements' compounds, so a missing competing phase is likelier than usual.", "The magnetic orders were compared without spin–orbit coupling, which is strong on Rh, and can change which is lowest.", "r²SCAN can choose the wrong magnetic order, or give one to a crystal that really has none."], "caution": "Some of these results are doubtful; see the notes after them.", "values": {"refractive_index_at_long_wavelengths": 1.71, "electronic_permittivity": 2.92, "refractive_index_at_589_nm": 1.8, "refractive_index_at_589_nm_by_polarisation": {"across c": 1.8, "along c": 1.81}, "birefringence_at_long_wavelengths": 0.068, "birefringence_at_589_nm": 0.09, "abbe_number": null, "onset_of_direct_absorption_at_1_per_μm_eV": 2.31, "onset_above_band_gap_eV": 0.08, "onset_of_direct_absorption_at_10_per_μm_eV": 2.44, "direct_absorption_at_589_nm_per_μm": 0, "efficiency_of_an_ideal_solar_cell_0.5_μm_thick_by_direct_absorption_percent": 7.4}, "structure": {"cell": {"a": 7.602, "c": 7.353}, "sites": [["Ra", "3a", 0, 0, 0], ["Rh", "3b", 0, 0, 0.5], ["F", "18h", 0.1159, 0.8841, 0.6581]], "relaxed_in": "r²SCAN", "starting_structure": "a guess, made by putting other elements into another crystal's structure, with its cell estimated from like compounds, by learned potentials and a fit to DFT's volumes"}, "ground_state": {"method": "r²SCAN", "program": "dft", "energy_above_hull_meV_per_atom": 0, "magnetic_order": "ferromagnetic", "kind_of_order_is_decided_in_this_method": false}, "notes_on_the_results": {"notes": ["Every transition is moved up by 1.81 eV, which makes the least direct gap 2.23 eV, as in HSE06. That is also its band gap.", "The transition across r²SCAN's least direct gap, at the zone-boundary point k = (0.5, 0.5, 0), is forbidden or nearly so: its Kane energy 2|p|²/m is under 0.01 eV. No transition at that point up to 3.0 eV higher has a mean Kane energy of 1 eV.", "Some polarisation reaches 1 per μm at 2.29 eV, and at 2.39 eV all of them do, a spread of 0.11 eV. By axis, it is first reached at 2.30 eV across c and 2.35 eV along c.", "Up to 9 eV, the mean ε₂, smoothed by 0.1 eV, has peaks of 1.2 at 2.5 eV, 1.9 at 5.5 eV, 0.25 at 6.5 eV and 3.6 at 8.0 eV.", "The mean index doesn't rise from 656 nm to 486, where it is 1.77 and 1.38, so it has no Abbe number.", "Sunlight (AM1.5G) offers 10.1 mA/cm² above the band gap of 2.23 eV, of which a film 500 nm thick on a mirror, with no reflection at its front, absorbs 4.2. With only the radiative loss of a perfect absorber with that gap, a film's efficiency would be 7.4%. That is as uncertain as the absorption near the edge.", "The shift exceeds the gap that it corrects, so the strength of the absorption near the edge is uncertain. Where that absorption is strong, the index is uncertain too, even at long wavelengths. In a magnet one shift for all transitions is crude, and those within an ion's own shell, which colour many such crystals, are missing. Its magnetic order, with its orbitals, has less symmetry than the given structure, and so adds to any difference between polarisations. Domains, or warmth, would average that part out.", "The order of its spins splits polarisations that the given structure makes alike, so the spread of the onsets is unsure, and the birefringence may owe something to that order.", "The remaining notes are on the crystal's structure and ground state.", "The magnetic order is undecided, since the lowest states are too close to rank with confidence.", "A distortion to a lower symmetry strains the crystal by up to 2.2% and shifts atoms by up to 0.02 Å, which is averaged out in the structure that is given.", "Without a U, the gap in r²SCAN of a compound with moments on an open d shell can be several times too narrow."]}, "run_times": {"this_property": ["HSE06 single point with band energies (8 atoms, 75 k-points, bands at 5 k-points, spin-polarised): 52 s on 16 vCPUs (Intel Xeon).", "r²SCAN single point with independent-particle optics, 2 runs (8 atoms, 320 k-points, spin-polarised): 37 s (1 k-point for the optics, 21 empty bands) and 93 s (37 empty bands, k·p interpolation between the k-points) on 16 vCPUs.", "Together these used 49 vCPU-minutes."]}}